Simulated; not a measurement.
{"formula": "OsP2", "space_group": "Pnnm", "property": "relaxed structure and ground state", "method": {"name": "r²SCAN", "program": "VASP 6.6.1", "in_general": "The crystal is relaxed with density functional theory in VASP, a plane-wave PAW code, using r²SCAN, a meta-GGA functional, with spin. DFT starts from a learned potential's guess (PET-MAD or PET-OMat) where that lies near the starting structure, and from the starting structure too where the guess goes far. A few collinear magnetic orders are tried wherever a moment survives, and the relaxation keeps the starting symmetry unless such an order lowers it. All this is at 0 K, for perfectly ordered crystals, without zero-point energy, spin–orbit coupling, a Hubbard U or long-range dispersion forces. VASP gives the energies, forces and stresses, and our own optimiser moves the atoms and the cell, with the stress corrected for the finite cutoff."}, "structure": {"cell": {"a": 5.101, "b": 5.907, "c": 2.942}, "sites": [["Os", "2a", 0, 0, 0], ["P", "4g", 0.1632, 0.373, 0]], "relaxed_in": "r²SCAN", "starting_structure": "a measured one from the Crystallography Open Database", "before_relaxation": {"space_group": "Pnnm", "cell": {"a": 5.101, "b": 5.902, "c": 2.918}, "sites": [["Os", "2a", 0, 0, 0], ["P", "4g", 0.1634, 0.3723, 0]]}}, "values": {"volume_Å3_per_atom": 14.77, "density_g_per_cm3": 9.45, "formation_energy_eV_per_atom": -0.605, "cohesive_energy_eV_per_atom": 5.55, "band_gap_eV": 0.9, "least_direct_gap_eV": 1.2, "magnetic_order": "none"}, "measured": ["Measured at an unlisted temperature: a = 5.101 Å, b = 5.902 Å and c = 2.918 Å (Acta Chemica Scandinavica A 31, 253, 1977; COD 9009916). The relaxed volume is 0.9% larger. In the measured cell, the relaxed fractional coordinates put every atom within 0.01 Å of its measured place."], "notes_on_the_results": {"notes": ["Relaxed OsP₂: space group Pnnm, 6 atoms in the primitive cell, 14.77 Å³ per atom, 9.45 g/cm³", "Neighbours: Os has 6 P (2 at 2.36 and 4 at 2.38 Å) and 2 Os at 2.94 Å [OsP₆ octahedron, angles 76 to 104°]. P has 1 P at 2.24 Å and 3 Os (1 at 2.36 and 2 at 2.38 Å).", "Formation energy: −0.605 eV per atom, from hcp Os (space group P6_3/mmc) and black P (space group Cmce; measured enthalpies start from red P or else from white P, which lies higher).", "Magnetism: no moments survive from a start with parallel spins.", "Band gap (r²SCAN): 0.90 eV, indirect, from a point near k = (0, 0.37, 0.19) to a point near k = (0, 0, 0.15). The least direct gap is 1.20 eV, at a point near k = (0, 0, 0.03). Here k is in the reciprocal axes of the conventional cell."]}, "run_times": {"this_calculation": ["The learned potential PET-MAD, first guess at the structure, which DFT may not use (6 atoms): 11 s on 4 vCPUs (AMD EPYC).", "VASP, r²SCAN single point, 3 runs (6 atoms): from 31 s (60 k-points, spin-polarised, light settings) to 40 s (256 k-points) on 4 vCPUs (Intel Xeon), summing to 1.8 min.", "The learned potential PET-OMat, finite-difference Hessian to precondition DFT's relaxation (6 atoms): 10 s on 4 vCPUs (AMD EPYC).", "VASP, r²SCAN relaxation (6 atoms, 108 k-points, 3 steps): 67 s on 4 vCPUs (Intel Xeon).", "VASP, r²SCAN single point with band energies (6 atoms, 224 k-points, bands at 317 k-points): 3.2 min on 4 vCPUs (Intel Xeon).", "Together these used 26 vCPU-minutes."]}}